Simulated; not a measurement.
{"formula": "SrMn3Br8", "space_group": "R-3m", "property": "one free layer's structure and bands, and the energy to peel it off the crystal", "method": {"name": "r²SCAN+U+rVV10 (U = 1.7 eV on Mn), with HSE06 for the gap that is marked so", "program": "dft", "known_error": "Layers with moments or a Hubbard U are all but untested against measurement, and in our tests of r²SCAN+rVV10 on others its exfoliation energies lay within the wide scatter of measurements for three crystals and 35% under the one measurement for a fourth, the gaps of 11 monolayers were on average a fifth narrower than tunnelling spectra give on a substrate (which itself narrows them), and the ionisation energies of three dichalcogenides were within 0.15 eV of the usual values on a substrate, so that with the narrow gaps their affinities came out 0.4 to 0.6 eV too large, while wide-gap BN's ionisation energy was 1.5 eV too small. Those tests were all without HSE06."}, "notes": ["The layer's gap and levels depend on the Hubbard U, and on the program: in our tests on three such layers, two programs' gaps differed by 0.03 to 0.5 eV.", "The layer's values leave out spin–orbit coupling.", "The free layer keeps the order of spins that it has within the crystal, though the crystal as a whole is antiferromagnetic, and no other was tried.", "The shortest contact between the crystal's layers is Br–Br.", "The layer was relaxed with about 14 Å of vacuum between its images, keeping its symmetry, and wasn't tested for distortions or unstable vibrations. Its cell is converged to about 0.3% by its stress, with any steps made between relaxations in fixed cells.", "The space group and the ground state are the bulk crystal's, as are the sizes of the errors in the later notes, though their warnings about the method hold for the layer too.", "The remaining notes are on the crystal's structure and ground state.", "In our tests on five chlorides and bromides, the gap in r²SCAN with a U was up to 1.5 eV too narrow.", "r²SCAN+U+rVV10 can choose the wrong magnetic order, or give one to a crystal that really has none."], "caution": "Some of these results are doubtful; see the notes after them.", "values": {"exfoliation_energy_meV_per_Å2": 11.5, "exfoliation_energy_meV_per_atom": 54, "layer_band_gap_eV": 3.84, "layer_gap_is_direct": true, "layer_least_direct_gap_within_one_spin_eV": 4.24, "layer_valence_top_at": "Γ", "layer_conduction_bottom_at": "Γ", "layer_band_gap_hse06_eV": 4.48, "layer_ionisation_energy_eV": 7.12, "layer_electron_affinity_eV": 3.28, "layer_magnetic_order": "ferromagnetic", "layer_net_moment_μB_per_formula_unit": 15.0, "layer_thickness_between_outermost_nuclei_Å": 3.12, "layer_strain_when_freed_percent": -0.2, "layer_spacing_in_the_crystal_Å": 6.25, "shortest_contact_between_layers_Å": 3.82}, "structure": {"free_layer": {"layer_group_in_its_standard_setting": "p-3m1", "cell": {"a": 8.044, "b": 8.044, "gamma": 120.0}, "columns": ["element", "x", "y", "height_Å", "moment_within_its_sphere_μB"], "atoms": [["Sr", 0.0, 0.0, 0.0, 0.0], ["Mn", 0.0, 0.5, 0.0, 4.59], ["Mn", 0.5, 0.0, 0.0, 4.59], ["Mn", 0.5, 0.5, 0.0, 4.59], ["Br", 0.3623, 0.1811, -1.56, 0.04], ["Br", 0.8189, 0.1811, -1.56, 0.04], ["Br", 0.8189, 0.6378, -1.56, 0.04], ["Br", 0.3333, 0.6667, -1.484, 0.06], ["Br", 0.6667, 0.3333, 1.484, 0.06], ["Br", 0.1811, 0.3623, 1.56, 0.04], ["Br", 0.1811, 0.8189, 1.56, 0.04], ["Br", 0.6378, 0.8189, 1.56, 0.04]], "relaxed_in": "r²SCAN+U+rVV10 (U = 1.7 eV on Mn)"}, "bulk_crystal": {"cell": {"a": 8.063, "c": 18.76}, "sites": [["Sr", "3a", 0, 0, 0], ["Mn", "9e", 0.5, 0, 0], ["Br", "6c", 0, 0, 0.2533], ["Br", "18h", 0.152, 0.848, 0.5846]], "relaxed_in": "r²SCAN+U+rVV10 (U = 1.7 eV on Mn)", "starting_structure": "a calculated one from the Alexandria database"}}, "ground_state": {"method": "r²SCAN+U+rVV10", "program": "dft", "energy_above_hull_meV_per_atom": 50, "magnetic_order": "antiferromagnetic"}, "notes_on_the_results": {"notes": ["The edges of the layer's gap belong to opposite spins.", "Where the edges lie is less sure than the gap, since other valleys may come close.", "In HSE06, by the DFT code, at the same positions and without spin–orbit coupling, the layer's gap is 4.48 eV. The crystal's gap in HSE06 is 4.47 eV.", "The remaining notes are on the crystal's structure and ground state.", "The crystal's relaxation began in space group C2/m with 12 atoms in the primitive cell, and ended within 0.03 Å of the higher symmetry of space group R-3m."]}, "run_times": {"this_property": ["r²SCAN+U+rVV10 single point, 6 runs (24 atoms, 3×3×3 k-mesh, spin-polarised): 9 to 38 s each on 16 vCPUs (Intel Xeon), summing to 3.0 min.", "r²SCAN+U+rVV10 single point, 2 runs (12 atoms, 9 k-points, spin-polarised, cell with vacuum): 25 to 47 s each on 4 vCPUs (Intel Xeon).", "r²SCAN+U+rVV10 relaxation in a fixed cell, 3 runs (12 atoms, 9 k-points, spin-polarised, cell with vacuum): from 14 s to 16 s (both of those: 4 steps) on 16 vCPUs (Intel Xeon), summing to 45 s.", "r²SCAN+U+rVV10 single point with band energies, 2 runs (12 atoms, 9 k-points, spin-polarised, cell with vacuum): 19 s (bands at 13 k-points) and 27 s (bands at 43 k-points) on 16 vCPUs (Intel Xeon).", "HSE06 single point with band energies (12 atoms, 9 k-points, bands at 1 k-point, spin-polarised, cell with vacuum): 41 s on 32 vCPUs (Intel Xeon).", "HSE06 single point (24 atoms, 15 k-points, spin-polarised): 29 s on 32 vCPUs (Intel Xeon).", "Together these used 1.9 vCPU-hours."]}}